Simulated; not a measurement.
{"formula": "Pd8Zn2Se", "space_group": "P4/mmm", "property": "orbital make-up of the electronic states", "method": {"name": "r²SCAN, with Löwdin's projections of the states", "program": "our DFT code", "known_error": "In our tests on 61 crystals, our DFT code and VASP agreed within 0.05 eV on a centre and 1 point on a share nine times in ten, but another choice of orbitals often changes a share by 10 to 60% of itself, and typically moves a centre by 0.1 eV, or by 0.3 for an early metal's d and 0.7 for a metal's p."}, "notes": ["Our DFT code projects the states on free atoms' orbitals, made orthogonal by Löwdin's method, and our own script averages over energy, so counts and shares are approximate.", "A shell's centre is the mean energy of the middle 80% of its filled states, over all its element's atoms, and its marks are the means around their 10% and 90% points. Its count includes its share of the bonds, so a formally empty shell has one too.", "In our tests against measurement (in arXiv:1505.05245 and arXiv:2007.11150), r²SCAN put the d states of Zn and Cd 1.6 to 3.2 eV too high.", "Energies are from the Fermi level, and states are counted down to −12 eV, or −17 for Zn 3d and Se 4p. A shell may have gaps between its marks, so its centre is a mean and needn't be a level. Weight in a distant band can pull a mark far out, and the centre too.", "Densities of states are of both spins, and are converged to about 5%, except beside narrow peaks and in dips. Those at the Fermi level are averaged over about 0.1 eV, so beside a steep edge they take in its tail.", "The rest of the states lies in shells that aren't named, such as most elements' outer s, or in no orbital, as between the atoms. Most metals' empty p shells aren't projected on, so their neighbours' counts and shares take in part of that weight.", "These states are calculated without spin–orbit coupling, which would split Se 4p."], "values": {"filled_shells": {"Pd 4d": {"electrons_per_atom": 9.4, "centre_eV": -2.59, "lower_mark_eV": -4.7, "upper_mark_eV": -0.8}, "Zn 3d": {"electrons_per_atom": 10.0, "centre_eV": -6.83, "lower_mark_eV": -7.0, "upper_mark_eV": -6.2}, "Se 4p": {"electrons_per_atom": 4.2, "centre_eV": -5.41, "lower_mark_eV": -7.0, "upper_mark_eV": -1.1}}, "states_at_the_fermi_level_per_eV_per_atom": 0.61, "mean_states_per_eV_per_atom_in_ranges_from_the_fermi_level": {"−1.5 to 0 eV": 1.29, "−0.3 to 0 eV": 0.98, "0 to 0.3 eV": 0.37, "0 to 1.5 eV": 0.33}, "shares_at_the_fermi_level_percent": {"Pd 4d": 75, "Se 4p": 6, "the rest": 19}, "states_at_the_fermi_level_per_eV_per_atom_of_its_element": {"Pd 4d": 0.63, "Zn 3d": 0.012, "Se 4p": 0.37}}, "structure": {"cell": {"a": 3.905, "c": 11.001}, "sites": [["Pd", "2e", 0, 0.5, 0.5], ["Pd", "2g", 0, 0, 0.3231], ["Pd", "4i", 0, 0.5, 0.1487], ["Zn", "2h", 0.5, 0.5, 0.3265], ["Se", "1a", 0, 0, 0]], "relaxed_in": "r²SCAN", "starting_structure": "a calculated one from the Open Quantum Materials Database"}, "ground_state": {"method": "r²SCAN", "program": "our DFT code", "energy_above_hull_meV_per_atom": 24, "magnetic_order": "none"}, "notes_on_the_results": {"notes": ["Within 1.5 eV of the Fermi level the density of states, per eV and atom and averaged over about 0.1 eV, is highest (2.32) at the lower end of that range. Within 1.5 eV of the Fermi level it is lowest (0.24) at the upper end of that range."]}, "run_times": {"this_property": ["Our DFT code, r²SCAN single point with density of states (11 atoms, 324 k-points, 1,734-point k-mesh for the density of states): 21 s on 16 vCPUs (AMD EPYC)."]}}